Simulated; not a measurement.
{"formula": "In3SbS6", "space_group": "P2_1/m", "property": "relaxed structure and formation energy", "method": {"name": "r²SCAN+rVV10", "program": "dft", "known_error": "On compounds with a large volume per atom in our tests, it missed measured formation enthalpies by 0.06 eV per atom and volumes by 1.7% on average. Its competing phases and elements may have used any of our builds. Put on one zero, their energies agreed within 0.13 meV per atom in nine of ten, but about one magnetic run in fifty ended in another state."}, "notes": ["The values with spin–orbit coupling rest on a further run, with no atom moved. All the others leave it out.", "The hull is built from a list of measured and predicted phases of these elements, in the same method. Most of those were relaxed by a learned potential and then loosely by DFT, which in a few left the potential's cell as it was.", "A label such as In1 counts that element's sites, in the structure's order.", "The formation energy is relative to fcc In, rhombohedral Sb and orthorhombic S₈.", "Our list of phases has no other structure of this formula, so none was compared.", "The gap in r²SCAN+rVV10 is typically 20 to 30% too narrow, by our tests."], "values": {"formation_energy_eV_per_atom": -0.632, "energy_above_hull_meV_per_atom": 32, "cohesive_energy_eV_per_atom": 3.55, "band_gap_eV": 1.85, "gap_is_direct": false, "least_direct_gap_eV": 1.88, "density_g_per_cm3": 4.76, "volume_Å3_per_atom": 22.97, "magnetic_order": "none", "formation_energy_with_spin_orbit_eV_per_atom": -0.629, "band_gap_with_spin_orbit_eV": 1.82, "least_direct_gap_with_spin_orbit_eV": 1.85, "dimensions_of_bonding": 3, "is_polar": false, "nearest_neighbours_Å": {"In–S": 2.48, "Sb–S": 2.52}, "neighbours": {"In1": "5 S (1 at 2.54, 2 at 2.56 and 2 at 2.64 Å) [InS₅ square pyramid]", "In2": "6 S (4 at 2.48 to 2.55 and 2 at 2.95 Å)", "In3": "6 S (4 at 2.50 to 2.61 and 2 at 3.08 Å)", "Sb": "7 S (5 at 2.52 to 2.82 and 2 at 3.23 Å)", "S1, S2 and S5": "3 In at 2.48 to 2.61 Å", "S3": "3 In (1 at 2.55 and 2 at 3.08 Å) and 2 Sb at 2.68 Å", "S4": "3 Sb (1 at 2.52 and 2 at 2.82 Å) and 2 In at 2.95 Å", "S6": "3 In (1 at 2.54 and 2 at 2.64 Å) and 2 Sb at 3.23 Å"}, "shortest_distances_of_other_pairs_Å": {"In–In": 3.57, "Sb–Sb": 3.86}, "lowest_mixture_of_other_formulas": [{"formula": "In2S3", "space_group": "I4_1/amd", "share_of_atoms": 0.5, "formation_energy_eV_per_atom": -0.772, "structure_is_from": "the Materials Project"}, {"formula": "InSbS3", "space_group": "Pnma", "share_of_atoms": 0.5, "formation_energy_eV_per_atom": -0.557, "structure_is_from": "the Materials Project"}], "energy_above_that_mixture_meV_per_atom": 32}, "structure": {"cell": {"a": 10.661, "b": 3.86, "c": 12.474, "beta": 116.49}, "sites": [["In", "2e", 0.0292, 0.25, 0.1329], ["In", "2e", 0.2212, 0.25, 0.7125], ["In", "2e", 0.6216, 0.25, 0.4696], ["Sb", "2e", 0.4109, 0.25, 0.0915], ["S", "2e", 0.0138, 0.25, 0.7531], ["S", "2e", 0.3505, 0.25, 0.3913], ["S", "2e", 0.475, 0.25, 0.7447], ["S", "2e", 0.6463, 0.25, 0.0896], ["S", "2e", 0.8345, 0.25, 0.4341], ["S", "2e", 0.8371, 0.25, 0.9185]], "relaxed_in": "r²SCAN+rVV10", "before_relaxation": {"source": "a calculated one from the Alexandria database", "space_group": "P2_1/m", "cell": {"a": 10.862, "b": 3.893, "c": 12.97, "beta": 112.54}, "sites": [["In", "2e", 0.0097, 0.25, 0.1212], ["In", "2e", 0.2447, 0.25, 0.7307], ["In", "2e", 0.6162, 0.25, 0.4674], ["Sb", "2e", 0.4114, 0.25, 0.0917], ["S", "2e", 0.0315, 0.25, 0.7639], ["S", "2e", 0.3592, 0.25, 0.401], ["S", "2e", 0.4909, 0.25, 0.757], ["S", "2e", 0.6396, 0.25, 0.0828], ["S", "2e", 0.8107, 0.25, 0.4107], ["S", "2e", 0.8439, 0.25, 0.9196]]}}, "notes_on_the_results": {"notes": ["DFT reaches this structure both by itself and after a learned potential has taken the relaxation's first steps. No distortion of lower symmetry was looked for, except any that an order of spins or orbitals brings, so the crystal may be unstable against one.", "Through its 5 S, In1 shares edges with 4 In and 1 Sb, and corners with 2 In (In–S–In 121°) and 4 Sb. Through its 6 S, In2 shares edges with 4 In and 3 Sb, and corners with 2 In (In–S–In 121°) and 2 Sb. Through its 6 S, In3 shares edges with 6 In and 1 Sb, and corners with 2 Sb. Through its 7 S, Sb shares faces with 2 Sb, edges with 5 In and 2 Sb, and corners with 8 In.", "No moments survive from a start with parallel spins.", "The band gap is indirect, from Γ to a point near k = (0.25, 0, −0.26). At their nearest, the two edges' k-points lie 0.16 Å⁻¹ apart. The least direct gap lies at a point near k = (0.24, 0, −0.24). Here k is in the reciprocal axes of the conventional cell."]}, "run_times": {"relaxation_and_ground_state": ["The learned potential PET-MAD, first guess at the structure, which DFT may not use (20 atoms): 18 s on 4 vCPUs (AMD EPYC).", "r²SCAN+rVV10 single point, 3 runs (20 atoms): from 8 s (18 k-points, spin-polarised) to 10 s (84 k-points) on 16 vCPUs (AMD EPYC), summing to 26 s.", "r²SCAN+rVV10 single point (20 atoms, 15 k-points): 7 s on 4 vCPUs (AMD EPYC).", "r²SCAN+rVV10 relaxation, 3 runs (20 atoms): from 7 s (15 k-points, 2 steps) to 12 s (18 k-points, 8 steps) on 16 vCPUs (AMD EPYC), summing to 30 s.", "r²SCAN+rVV10 single point with band energies, 4 runs (20 atoms, 18 k-points): from 8 s (bands at 20 k-points) to 16 s (bands at 72 k-points) on 16 vCPUs (AMD EPYC), summing to 44 s.", "r²SCAN+rVV10+SOC single point with band energies (20 atoms, 15 k-points, bands at 15 k-points): 19 s on 16 vCPUs (AMD EPYC).", "Together these used 33 vCPU-minutes."]}}